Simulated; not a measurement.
{"formula": "Zr6O", "space_group": "Pnma", "property": "electric field gradients and quadrupole couplings", "method": {"name": "r²SCAN", "program": "dft", "known_error": "In our tests on 74 crystals, 83 quadrupole couplings of various elements lay typically 10% from the measured ones, and within 25% four times in five, though small ones can be far off."}, "notes": ["The gradients are for atoms at rest. Vzz is the tensor's principal value of largest size. A coupling is the size of eQVzz/h, for the isotope's tabulated quadrupole moment Q (Stone, IAEA, INDC(NDS)-0833, 2021). A site's number counts its element's sites in the structure's order."], "caution": "Some of these results are doubtful; see the notes after them.", "values": {"sites": {"Zr1": {"Vzz_1e21_V_per_m2": 3.3, "asymmetry": 0.4, "isotope": "91Zr", "quadrupole_coupling_size_MHz": 14.0, "highest_NQR_line_MHz": 4.09}, "Zr2": {"Vzz_1e21_V_per_m2": -4.44, "asymmetry": 0.09, "isotope": "91Zr", "quadrupole_coupling_size_MHz": 18.9, "highest_NQR_line_MHz": 5.66}, "Zr3": {"Vzz_1e21_V_per_m2": 2.89, "asymmetry": 0.38, "isotope": "91Zr", "quadrupole_coupling_size_MHz": 12.3, "highest_NQR_line_MHz": 3.6}, "Zr4": {"Vzz_1e21_V_per_m2": -5.51, "asymmetry": 0.48, "isotope": "91Zr", "quadrupole_coupling_size_MHz": 23.4, "highest_NQR_line_MHz": 6.75}, "O": {"Vzz_1e21_V_per_m2": 0.28, "asymmetry": 0.0, "Vzz_axis": "at 65° to its shortest bond (to Zr)", "isotope": "17O", "quadrupole_coupling_size_MHz": 0.173, "highest_NQR_line_MHz": 0.052}}}, "structure": {"cell": {"a": 10.424, "b": 9.696, "c": 5.68}, "sites": [["Zr", "4c", 0.0031, 0.25, 0.2388], ["Zr", "4c", 0.2576, 0.25, 0.9196], ["Zr", "8d", 0.0052, 0.0846, 0.7443], ["Zr", "8d", 0.2485, 0.5844, 0.93], ["O", "4c", 0.3745, 0.25, 0.5889]], "relaxed_in": "r²SCAN", "starting_structure": "a calculated one from the Alexandria database"}, "ground_state": {"method": "r²SCAN", "program": "dft", "energy_above_hull_meV_per_atom": 47, "magnetic_order": "none"}, "notes_on_the_results": {"notes": ["Among the atoms of O, Vzz lies along 2 different directions.", "By Löwdin's projections, O's p orbital along the axis of Vzz holds 1.64 electrons, and the two across it 1.64 each on average. These counts move charge from anions to cations, so they compare only between sites with like neighbours, and to about 0.03 electron. In our tests an imbalance of under 0.2 electron followed the gradient poorly.", "At Zr1, Zr2, Zr3 and Zr4, a coarser mesh of k-points may change the gradient by up to a quarter, or by 0.04 × 10²¹ V/m² where it is small.", "The remaining notes are on the crystal's structure and ground state.", "The crystal lies 47 meV per atom above another structure of this formula, one built by analogy with a form of Ti₆O, in space group P-31c."]}, "run_times": {"this_property": ["r²SCAN single point with electric field gradients, 2 runs (28 atoms): 15 s (90 k-points) and 27 s (200 k-points) on 16 vCPUs (AMD EPYC).", "r²SCAN single point (28 atoms, 160 k-points): 44 s on 16 vCPUs (Intel Xeon).", "Together these used 23 vCPU-minutes."]}}